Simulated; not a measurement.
{"formula": "Ti3PtO", "space_group": "Cmcm", "property": "optical response and colour of a metal", "method": {"name": "r²SCAN", "program": "dft", "known_error": "In our tests on 21 metals, its reflectance near 633 nm missed the measured one by 4 percentage points in the median, but by 19 to 28 in copper, TiN and AuAl₂, and in an earlier test by 38 in VN."}, "notes": ["The spectrum is that of independent particles, without local fields or spin–orbit coupling. The free electrons' damping isn't calculated, but taken as 0.1 eV. The transitions between bands are smeared by 0.1 eV, and their lifetimes, which would smooth peaks and dips, are left out.", "A reflectance is a flat surface's at normal incidence, and the colour is that of its mirror reflection in daylight. They and ε are means over polarisations. The film is free-standing and has that mean ε, and the sunlight is AM1.5G. The sphere is far smaller than the wavelength, and a value for a range is a mean over photon energy.", "The lowest plasmon is taken as the first energy at which ε₁ rises through zero with an ε₂ under 2, or under 5 if that zero is sharp. The strongest peak of energy loss can lie far higher. Over 8 eV ε₁ often grazes zero, so the plasmon can be many eV wide, and another zero could have counted. Its energy hasn't been tested against measurement."], "caution": "The crystal's structure or ground state is in some doubt; see the notes after the results.", "values": {"unscreened_plasma_energy_of_free_electrons_eV": 3.1, "least_unscreened_plasma_energy_over_polarisations_eV": 2.35, "polarisation_of_plasmon_and_onset": "along a", "lowest_plasmon_eV": 9.59, "interband_onset_eV": null, "reflectance_percent": {"450 nm": 51, "550 nm": 58, "633 nm": 59, "650 nm": 60}, "permittivity_at_633_nm": {"ε1": -2.4, "ε2": 25}, "interband_ε2": {"0.5 eV": 76, "0.75 eV": 57, "1 eV": 38, "1.25 eV": 34, "1.5 eV": 32, "2 eV": 24, "3 eV": 13, "5 eV": 8.9}, "plasmonic_quality_−ε1/ε2_at_633_nm": 0.1, "colour_CIELAB": {"L*": 81, "a*": 0, "b*": 6, "C*": 6}, "sunlight_absorbed_by_an_opaque_piece_percent": 40, "daylight_through_a_10_nm_film_percent": 21, "width_of_hyperbolic_range_eV": 0.0, "absorption_of_a_small_sphere_in_water_um2_per_um3": {"400 to 700 nm": 15, "700 to 1350 nm": 4.2}, "mean_interband_ε2_from_800_to_2500_nm": 45}, "structure": {"cell": {"a": 3.1, "b": 10.613, "c": 8.311}, "sites": [["Ti", "4c", 0, 0.0436, 0.25], ["Ti", "8f", 0, 0.3723, 0.0488], ["Pt", "4c", 0, 0.7502, 0.25], ["O", "4a", 0, 0, 0]], "relaxed_in": "r²SCAN", "starting_structure": "a calculated one from the Open Quantum Materials Database"}, "ground_state": {"method": "r²SCAN", "program": "dft", "energy_above_hull_meV_per_atom": 25, "magnetic_order": "none"}, "notes_on_the_results": {"notes": ["The free electrons' plasma energy is 3.10 eV (3.7 along a, 2.4 along b and 3.1 along c). The plasmon is given for light polarised along a, where the crystal conducts best. With the transitions between bands, the lowest plasmon lies at 9.59 eV, where that polarisation's ε₁ rises through zero and ε₂, with the free electrons' part, is 2.4. With such a loss a zero counts only if its width is under a fifth of its energy, and this one's width is 1.17 eV.", "For light polarised along a, the ε₂ of the transitions between bands is already over 1 at 0.3 eV, the lowest energy that is looked at, so no onset is given. A clear window, in which it stays under 1 just above the plasmon, is looked for only where the plasmon lies under 5 eV.", "At 633 nm, by axis, ε is −6.8 + 22i along a, 1.0 + 28i along b and −1.4 + 25i along c. Depending on the polarisation, it reflects 62% along a, 58% along b and 58% along c, a contrast of 4 points.", "The absorption of a small sphere of it in water has no strong, clear peak between 0.5 and 5 eV, but rises to 57 μm² per μm³ by 5 eV. The sphere's plasmon needs ε₁ near −3.5 and a small ε₂.", "From 2.66 eV to 4.06 eV, ε₁ is negative for one polarisation and positive for another, and that is the widest of several such stretches. But to count as hyperbolic it has to be larger in size than ε₂ in both, and no such range is 0.05 eV wide. Within that stretch it comes nearest at 3.44 eV, where ε is −1.7 + 11i along a, −1.7 + 12i along b and 1.8 + 12i along c.", "The remaining notes are on the crystal's structure and ground state.", "The crystal lies 25 meV per atom above another structure of this formula, one built by analogy in space group I4/mcm."]}, "run_times": {"this_property": ["r²SCAN single point with independent-particle optics (10 atoms, 432 k-points, 216-point k-mesh for the optics, 145 bands, k·p interpolation between the k-points): 3.1 min on 4 vCPUs (Intel Xeon)."]}}